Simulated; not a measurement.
{"formula": "BaPtBi3", "space_group": "Pmn2_1", "property": "relaxed structure and formation energy", "method": {"name": "r²SCAN+rVV10", "program": "dft"}, "notes": ["A learned potential took the relaxation's first steps, and DFT finished it. No distortion of lower symmetry was looked for, except any that an order of spins or orbitals brings, so the crystal may be unstable against one.", "The values with spin–orbit coupling rest on a further run, with no atom moved. All the others leave it out. In our tests on four compounds of Pb, formation energies lay 0.12 eV per atom below measured enthalpies on average without the coupling, and 0.03 below with it.", "The hull is built from a list of measured and predicted phases of these elements, in the same method. Most of those were relaxed by a learned potential and then loosely by DFT, which in a few left the potential's cell as it was.", "In our tests the cohesive energies of 22 transition metals missed by 0.4 eV per atom on average, and a compound carries its elements' errors in proportion.", "Without spin–orbit coupling, which lowers free atoms of Tl, Pb, Bi and Po, the cohesive energy is too high.", "The states at the Fermi level are averaged over about 0.1 eV.", "A label such as Bi1 counts that element's sites, in the structure's order.", "The formation energy is relative to bcc Ba, fcc Pt and rhombohedral Bi.", "Our list of phases has no other structure of this formula, so none was compared."], "structure": {"cell": {"a": 7.081, "b": 6.582, "c": 6.608}, "sites": [["Ba", "2a", 0, 0.1622, 0], ["Pt", "2a", 0, 0.6048, 0.2641], ["Bi", "2a", 0, 0.8867, 0.5615], ["Bi", "4b", 0.2403, 0.3236, 0.4625]], "relaxed_in": "r²SCAN+rVV10", "before_relaxation": {"source": "a calculated one from the Alexandria database", "space_group": "Pmn2_1", "cell": {"a": 7.139, "b": 6.697, "c": 6.712}, "sites": [["Ba", "2a", 0, 0.1645, 0], ["Pt", "2a", 0, 0.6046, 0.2679], ["Bi", "2a", 0, 0.8864, 0.5628], ["Bi", "4b", 0.2421, 0.3242, 0.4631]]}}, "values": {"formation_energy_eV_per_atom": -0.555, "energy_above_hull_meV_per_atom": 76, "cohesive_energy_eV_per_atom": 3.75, "band_gap_eV": 0.0, "states_at_fermi_level_per_eV_per_atom": 0.45, "unenhanced_sommerfeld_coefficient_mJ_per_K2_per_mol_of_atoms": 1.05, "density_g_per_cm3": 10.34, "volume_Å3_per_atom": 30.8, "magnetic_order": "none", "formation_energy_with_spin_orbit_eV_per_atom": -0.517, "band_gap_with_spin_orbit_eV": 0.0, "states_at_fermi_level_with_spin_orbit_per_eV_per_atom": 0.5, "dimensions_of_bonding": 3, "is_polar": true, "nearest_neighbours_Å": {"Pt–Bi": 2.7, "Ba–Pt": 3.4}, "neighbours": {"Ba": "1 Pt at 3.40 Å and 12 Bi at 3.42 to 4.13 Å [3 more Pt at 4.06 to 4.16 Å]", "Pt": "5 Bi (1 at 2.70, 2 at 2.75 and 2 at 2.84 Å) and 1 Ba at 3.40 Å", "Bi1": "1 Pt at 2.70 Å, 4 Bi (2 at 3.41 and 2 at 3.51 Å) and 4 Ba (1 at 3.42, 2 at 3.58 and 1 at 4.13 Å)", "Bi2": "2 Pt at 2.75 and 2.84 Å (129° apart), 4 Bi at 3.40 to 3.68 Å and 4 Ba at 3.66 to 4.08 Å [3 more Bi at 4.04 to 4.13 Å]"}, "lowest_mixture_of_other_formulas": [{"formula": "BaPtBi2", "space_group": "Cmcm", "share_of_atoms": 0.4, "formation_energy_eV_per_atom": -0.758, "structure_is_by_analogy": true}, {"formula": "BaBi2", "space_group": "P2_1/m", "share_of_atoms": 0.3, "formation_energy_eV_per_atom": -0.817, "structure_is_by_analogy": true}, {"formula": "PtBi2", "space_group": "Pbca", "share_of_atoms": 0.3, "formation_energy_eV_per_atom": -0.274, "structure_is_from": "the Materials Project"}], "energy_above_that_mixture_meV_per_atom": 76}, "notes_on_the_results": {"notes": ["No moments survive from a start with parallel spins."], "on_the_method": {"known_error": "On compounds with a large volume per atom in our tests, it missed measured formation enthalpies by 0.06 eV per atom and volumes by 1.7% on average. Its competing phases and elements may have used any of our builds. Put on one zero, their energies agreed within 0.13 meV per atom in nine of ten, but about one magnetic run in fifty ended in another state."}}, "run_times": {"relaxation_and_ground_state": ["The learned potential PET-MAD, first guess at the structure, which DFT may not use (10 atoms): 11 s on 4 vCPUs (Intel Xeon).", "r²SCAN+rVV10 single point, 2 runs (10 atoms): 20 s (120 k-points, light settings) and 21 s (36 k-points, spin-polarised) on 4 vCPUs (AMD EPYC).", "r²SCAN+rVV10 single point, 2 runs (10 atoms): 10 s (120 k-points, spin-polarised, light settings) and 16 s (300 k-points) on 16 vCPUs (AMD EPYC).", "r²SCAN+rVV10 relaxation, 2 runs (10 atoms): 24 s (128 k-points, 8 steps) and 28 s (300 k-points, 5 steps) on 16 vCPUs (AMD EPYC).", "r²SCAN+rVV10 single point with band energies (10 atoms, 150 k-points, bands at 158 k-points): 29 s on 16 vCPUs (AMD EPYC).", "r²SCAN+rVV10 single point with density of states (10 atoms, 64 k-points, 512-point k-mesh for the density of states): 18 s on 16 vCPUs (AMD EPYC).", "r²SCAN+rVV10+SOC single point with density of states (10 atoms, 64 k-points, 512-point k-mesh for the density of states): 52 s on 16 vCPUs (AMD EPYC).", "Together these used 51 vCPU-minutes."]}}